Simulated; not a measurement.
{"formula": "Er3Al5O12", "space_group": "Ia-3d", "property": "the elastic constants, and the bulk, shear and Young's moduli, in a hybrid", "method": {"name": "small strains in a hybrid, starting from the crystal as relaxed in PBE0", "program": "dft", "run_in": "PBE0", "as_run": ["The DFT code strained the relaxed crystal in PBE0. Its stresses are corrected for a coarse k-mesh by runs of r²SCAN."], "in_general": "The crystal is strained slightly along each independent direction, in the hybrid that relaxed it and its own magnetic order. Each cell's atoms are relaxed on a coarse k-mesh, and r²SCAN's change of stress on a fine one corrects for that, except in a magnetic or correlated insulator, or where a strain nearly closes r²SCAN's gap. The moduli are Hill's means at 0 K. The DFT code relaxes the crystal and each strained cell's atoms, and gives the stresses. Our own scripts combine them and fit the constants.", "caveats": ["Our PAW files hold the 4f electrons of Er in the core, as those of a trivalent ion, so its 4f moments and levels are left out unless a method treats that shell by name."]}, "notes": ["The DFT code strained the relaxed crystal in PBE0. Its stresses are corrected for a coarse k-mesh by runs of r²SCAN."], "structure": {"cell": {"a": 11.931}, "sites": [["Er", "24c", 0.125, 0, 0.25], ["Al", "16a", 0, 0, 0], ["Al", "24d", 0.375, 0, 0.25], ["O", "96h", 0.0299, 0.0515, 0.6494]], "relaxed_in": "PBE0", "starting_structure": "a measured one from the Crystallography Open Database"}, "values": {"bulk_modulus_in_GPa": 192, "shear_modulus_in_GPa": 116, "Young's_modulus_in_GPa": 291}, "notes_on_the_results": {"notes": ["Elastic constants in GPa (atoms relaxed under strains of about 1%): C₁₁ = 342, C₁₂ = 117, C₄₄ = 119.", "A polycrystal, by Hill's mean: bulk modulus 192 GPa, shear modulus 116 GPa, Young's modulus 291 GPa, Poisson's ratio 0.25.", "Held at PBE0's lattice and not its own, and with its atoms relaxed, r²SCAN gives a bulk modulus of 195 GPa and a shear modulus of 117 GPa."]}, "run_times": {"this_calculation": ["r²SCAN relaxation in a fixed cell for the elastic constants, 3 runs (80 atoms, 3×3×3 k-mesh): from 15 s (3 steps) to 56 s (5 steps) on 16 vCPUs (AMD EPYC), summing to 1.9 min.", "PBE0 relaxation in a fixed cell for the elastic constants, 2 runs (80 atoms, 2 k-points): 8.2 min (3 steps) and 10 min (4 steps) on 16 vCPUs.", "r²SCAN single point for the elastic constants, 2 runs (80 atoms, 2 k-points): 13 s each on 4 vCPUs (AMD EPYC).", "r²SCAN single point for the elastic constants, 2 runs (80 atoms, 3×3×3 k-mesh): 15 to 37 s each on 16 vCPUs.", "Together these used 5.7 vCPU-hours."]}}